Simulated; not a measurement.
{"formula": "Ge2TeSe", "space_group": "Pm", "property": "point defect", "of": {"defect": "Pr on Ge's site", "site": ["Ge", "1a", 0, 0, 0]}, "method": {"name": "HSE06 supercell at one k-point, with the atoms held where r²SCAN+rVV10 left them after a search in PBEsol, and corrected for its size, with the 4f electrons of Pr held in the core, as many as Pr³⁺ has", "program": "VASP 6.6.1, with our DFT code for the band gap and the permittivities, and pydefect 0.10.1 for the correction", "known_error": "This sort of defect wasn't checked systematically, but donors' levels deeper than 0.1 eV were 0.3 eV from measured ones on average, and anion vacancies' 0.5 eV; any level at which the 4f shell of Pr gains or loses an electron is missing, and so is any charge that needs one; those tests had no host whose gap r²SCAN closes."}, "notes": ["The 4f electrons of Pr are held in the core, so any band edge, level or trapping that they would bring is left out.", "A shallow level's depth isn't the hybrid's own, since the model takes its mass and permittivity from the study in r²SCAN."], "caution": "Some of these results are doubtful; see the notes after them.", "values": {"host_band_gap_eV": 0.2, "stable_charges": [1, 0], "transition_levels": [{"charges": "+1/0", "above_valence_band_eV": 0.2, "below_conduction_band_eV": 0.0, "kind": "shallow donor"}]}, "structure": {"cell": {"a": 4.276, "b": 4.045, "c": 5.91, "beta": 94.32}, "sites": [["Ge", "1a", 0, 0, 0], ["Ge", "1b", 0.4645, 0.5, 0.4688], ["Te", "1a", 0.9223, 0, 0.5162], ["Se", "1b", 0.3965, 0.5, 0.03]], "relaxed_in": "r²SCAN+rVV10", "starting_structure": "an ordered model of a disordered alloy, made by putting other elements into a structure from the Materials Project or the Crystallography Open Database and relaxing it with the learned potential PET-OMat"}, "ground_state": {"method": "r²SCAN+rVV10", "program": "our DFT code", "energy_above_hull_meV_per_atom": 58, "magnetic_order": "none"}, "notes_on_the_results": {"notes": ["Charges from +1 to −1 were calculated, in a supercell of 48 atoms whose images lie 11.1 Å apart. There, at one mean-value k-point, away from Γ, VASP relaxed nine defect structures with PBEsol, and then, with r²SCAN+rVV10, the best at each charge that the defect held. A relaxation stops, often at its first step in the second functional, once it is predicted to gain under 4 meV more in the first or 8 meV in the second, and that gain is counted. One that runs out of steps may have up to 50 meV left. The size correction (after Kumagai and Oba) uses a static permittivity of 37 to 99 by axis, from our DFT code's perturbation theory with r²SCAN. That functional gives this crystal next to no gap, so the permittivity is a rough one, from a coarse k-mesh that avoids the points of high symmetry. Of two sites it is on the one that is lowest at a charge of +1, by 0.38 eV in PBEsol. Its other charges were started only there, and on another site its levels may differ.", "VASP then ran HSE06 on two of the defect's structures and on the perfect cell, with the atoms held. Those are the states that were stable in r²SCAN or might become so, and the hybrid hasn't tested any other charge. The valence-band top is the perfect cell's highest level, moved by r²SCAN's step from its k-point to the true top, and the gap of 0.2 eV is HSE06's by our DFT code. Spin–orbit coupling is left out, and may narrow that gap by up to a few tenths of an eV.", "As the Fermi level rises through the gap, the defect's charge goes from +1 to 0. (+1/0) is shallow: no deeper state of its electron was found, and a hydrogen-like model with a calculated band mass of 0.19 free-electron masses binds it by under 0.01 eV. No negative state was found to be stable in the gap.", "Counting from the valence-band top, the study from r²SCAN+rVV10's energies, in the same gap, has (+1/0) shallow, under 0.01 eV from the conduction-band bottom by a hydrogen-like model.", "At a charge of +1, it has 4 Se at 2.96 to 3.07 Å and 2 Te at 3.09 to 3.13 Å, where Ge had 2 Se at 2.64 Å and 2 Te at 2.85 to 3.09 Å, and lies 0.5 Å off the site.", "In HSE06 some of the charge is in a band at a charge of 0, so that state is left out.", "These further numbers aren't settled. A state at a charge of 0 isn't counted, since some of the charge is in a band. If it is counted, then by HSE06's own states, at +1 and 0, (+1/0) lies 0.44 eV inside the conduction band. The energy of so spread an electron depends on the cell. At its one k-point, the perfect crystal's lowest empty level lies 0.53 eV above the conduction-band bottom, and the electron gains up to 0.11 eV by exchange with itself.", "A DX centre isn't ruled out, since the search has missed that deep state of charge −1 in other such donors. With so narrow a gap in r²SCAN the bands are far from parabolic, so the band mass is rough, and so is a shallow level's depth. Only the nearest neighbours are listed, so longer bonds may be left out.", "In r²SCAN+rVV10 the crystal's bands meet or nearly do, so its step to the valence-band top is rough.", "The remaining notes are on the crystal's structure and ground state.", "The ground state's bands, in r²SCAN+rVV10, touch or overlap only slightly, and that functional can close a real gap."]}, "run_times": {"this_property": ["Our DFT code, r²SCAN single point, 2 runs (4 atoms): 5 s (90 k-points) and 8 s (350 k-points) on 4 vCPUs (AMD EPYC).", "Our DFT code, r²SCAN single point with band energies, 6 runs (4 atoms): from 6 s (216 k-points, bands at 20 k-points) to 15 s (216 k-points, bands at 339 k-points) on 4 vCPUs (AMD EPYC), summing to 53 s.", "Our DFT code, r²SCAN single point with band energies (4 atoms, 216 k-points, bands at 2,024 k-points): 24 s on 16 vCPUs (AMD EPYC).", "Our DFT code, HSE06 single point with band energies, 4 runs (4 atoms, 168 k-points): from 54 s (bands at 3 k-points) to 3.1 min (bands at 9 k-points) on 16 vCPUs, summing to 6.4 min.", "Our DFT code, r²SCAN DFPT permittivity and Born charges with their ground state (4 atoms, 72 k-points): 79 s on 4 vCPUs (AMD EPYC).", "Our DFT code, r²SCAN DFPT Γ-point phonons with their ground state (4 atoms, 72 k-points): 3.1 min on 4 vCPUs (AMD EPYC).", "pydefect, finite-size charge corrections, 9 runs: 3 s each on 4 vCPUs (AMD EPYC), summing to 27 s.", "Its runs, timed or not, include those on the perfect crystal, and the semilocal search for the defect's structures."]}}